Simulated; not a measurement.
{"formula": "RuSb2O6", "space_group": "P4_2/mnm", "property": "Mössbauer parameters", "of": {"nucleus": "99Ru"}, "method": {"name": "r²SCAN", "program": "dft", "known_error": "In our tests its isomer shifts missed 11 measured ones by 0.06 mm/s on average, of a range of 1.9."}, "notes": ["The parameters are for atoms at rest. Velocities are for the γ ray of 89.4 keV. The coupling is eQVzz, for the excited level's tabulated quadrupole moment Q of +231 mb (Stone, IAEA, INDC(NDS)-0833, 2021).", "The hyperfine field rests on the calculated magnetic order, leaves out its orbital and dipolar parts, which can be as large, and isn't given as a value. In our tests on two oxides, with parallel spins, it was 0.9 and 2.9 times the measured one.", "The isomer shift is against Ru metal, from the density at the nucleus by a straight line that is fitted to the measured shifts of 11 sites. Four of those are complex ions, which we calculated in salts of our own choice. We haven't compared this nucleus's calculated couplings with measured ones.", "Spin–orbit coupling is left out, which can move the gradients at and beside Sb. In our tests it moved some heavy elements' by next to nothing, and Bi's in Bi₂Se₃ by over half.", "The gradients are those of the magnetic state, whose order, uneven filling of the orbitals or slight distortion can give a site a gradient or an asymmetry that the structure's symmetry forbids.", "The remaining notes are on the crystal's structure and ground state.", "Without a U, r²SCAN can turn an insulating oxide or halide with moments into a metal.", "r²SCAN can give a metal moments that are too large, or that the real one lacks, and can choose the wrong order."], "caution": "The crystal's structure or ground state is in some doubt; see the notes after the results.", "structure": {"cell": {"a": 4.7, "c": 9.493}, "sites": [["Ru", "2a", 0, 0, 0], ["Sb", "4e", 0, 0, 0.3335], ["O", "4f", 0.3099, 0.3099, 0], ["O", "8j", 0.3045, 0.3045, 0.3291]], "relaxed_in": "r²SCAN", "starting_structure": "a guess, made by putting other elements into another crystal's structure, and relaxing or resizing it with learned potentials"}, "values": {"sites": {"Ru": {"isomer_shift_mm_per_s": -0.8, "quadrupole_coupling_mm_per_s": -0.4, "Vzz_1e21_V_per_m2": -5.12, "asymmetry": 0.17, "Vzz_axis": "at right angles to c (towards a neighbouring O)", "contact_hyperfine_field_T": null}}}, "ground_state": {"method": "r²SCAN", "program": "dft", "energy_above_hull_meV_per_atom": 92, "magnetic_order": "ferromagnetic", "kind_of_order_is_decided_in_this_method": false}, "notes_on_the_results": {"notes": ["At Ru the calculation gives a contact hyperfine field of −3.0 T, counted as positive along the crystal's net spin moment.", "By Löwdin's projections, Ru's d orbitals hold 6.68 electrons, and dxy + dx²−y² − (dxz + dyz)/2 − dz² is −0.04, with z along the axis of Vzz. These counts move charge from anions to cations, so they compare only between sites with like neighbours, and to about 0.03 electron. A positive imbalance makes Vzz more positive, but uneven p orbitals, which aren't counted, often outweigh it.", "The remaining notes are on the crystal's structure and ground state.", "The magnetic order is undecided, since a rougher run with opposed spins, which are slight within the atomic spheres, ended near or below parallel spins and wasn't followed up."]}, "run_times": {"this_property": ["r²SCAN single point with electric field gradients, 2 runs (18 atoms, spin-polarised): 31 s (432 k-points) and 37 s (968 k-points) on 16 vCPUs (AMD EPYC).", "r²SCAN single point (18 atoms, 432 k-points, spin-polarised): 23 s on 16 vCPUs (AMD EPYC).", "Together these used 24 vCPU-minutes."]}}